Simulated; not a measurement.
{"formula": "K3Y3USe8", "space_group": "R-3m", "property": "refractive index and optical absorption", "method": {"name": "r²SCAN+rVV10 by independent particles, moved to HSE06's gap, without excitons, local fields, phonons or spin–orbit coupling", "program": "dft", "known_error": "We have no test on magnets, and in our tests on 54 other crystals with direct gaps over 1.2 eV, it missed the refractive index measured below the gap by 3% on average."}, "notes": ["Spin–orbit coupling, which is left out, splits a partly filled f shell, and may change the gap and this spectrum markedly.", "The onsets share the error of HSE06's gap. We have no test on such magnets, and in our tests on four magnetic dioxides of actinides HSE06 missed the measured gap by 0.3 eV on average.", "The remaining notes are on the crystal's structure and ground state.", "A partly filled 5f shell has several states in r²SCAN, and a calculation can end in one that is up to 0.1 eV per atom above the lowest, with another gap and another ranking of the magnetic orders.", "The ground state's moments on uranium are the spins alone, without the orbital moments that spin–orbit coupling brings. The real moments on uranium, and their order, may be quite different, or they may vanish.", "r²SCAN puts the filled 5f levels of uranium too high and the empty ones too low, so the real gap may be much wider than r²SCAN's.", "With spin–orbit coupling a gap in r²SCAN+rVV10 is usually too narrow, so it needn't be nearer the real one than the gap without.", "r²SCAN+rVV10 can choose the wrong magnetic order, or give one to a crystal that really has none."], "caution": "Some of these results are doubtful; see the notes after them.", "structure": {"cell": {"a": 8.32, "c": 22.881}, "sites": [["K", "9d", 0.5, 0, 0.5], ["Y", "9e", 0.5, 0, 0], ["U", "3a", 0, 0, 0], ["Se", "6c", 0, 0, 0.2643], ["Se", "18h", 0.166, 0.834, 0.0682]], "relaxed_in": "r²SCAN+rVV10", "starting_structure": "a calculated one from the Alexandria database"}, "values": {"refractive_index_at_long_wavelengths": 2.15, "electronic_permittivity": 4.63, "refractive_index_at_589_nm": 2.25, "refractive_index_at_589_nm_by_polarisation": {"across c": 2.31, "along c": 2.12}, "birefringence_at_long_wavelengths": 0.152, "birefringence_at_589_nm": 0.2, "abbe_number": null, "onset_of_direct_absorption_at_1_per_μm_eV": 2.65, "onset_above_band_gap_eV": 0.09, "onset_of_direct_absorption_at_10_per_μm_eV": 4.42, "direct_absorption_at_589_nm_per_μm": 0, "efficiency_of_an_ideal_solar_cell_0.5_μm_thick_by_direct_absorption_percent": 5.2}, "ground_state": {"method": "r²SCAN+rVV10", "program": "dft", "energy_above_hull_meV_per_atom": 9, "magnetic_order": "antiferromagnetic"}, "notes_on_the_results": {"notes": ["Every transition is moved up by 1.64 eV, which makes the least direct gap 2.62 eV, as in HSE06. The band gap in HSE06 is 2.55 eV, and without phonons nothing is absorbed between the two.", "The transition across r²SCAN+rVV10's least direct gap is forbidden or nearly so: its Kane energy 2|p|²/m is under 0.01 eV. The first transition at that point whose mean Kane energy is 1 eV or more lies 2.62 eV higher.", "Some polarisation reaches 1 per μm at 2.63 eV, but from 2.89 to 3.08 eV none does, and only at 3.38 eV do they all. By axis, it is first reached at 2.64 eV across c and 3.37 eV along c. In between, the strongest absorption falls back to 0.00 per μm, at 2.99 eV.", "Up to 10 eV, the mean ε₂, smoothed by 0.1 eV, has peaks of 6.7 at 5.3 eV and 7.2 at 7.9 eV.", "The mean index rises by 0.0977 from 656 to 486 nm, for an Abbe number of 12.8, which doesn't count, since the crystal absorbs at or near those wavelengths.", "Sunlight (AM1.5G) offers 5.6 mA/cm² above the band gap of 2.55 eV, of which a film 500 nm thick on a mirror, with no reflection at its front, absorbs 2.5 by direct transitions. With only the radiative loss of a perfect absorber with that gap, a film's efficiency would be 5.2%. That is as uncertain as the absorption near the edge.", "The shift exceeds the gap that it corrects, so the strength of the absorption near the edge is uncertain. Where that absorption is strong, the index is uncertain too, even at long wavelengths. In a magnet one shift for all transitions is crude, and those within an ion's own shell, which colour many such crystals, are missing. Its magnetic order, with its orbitals, has less symmetry than the given structure, and so adds to any difference between polarisations. Domains, or warmth, would average that part out. With uranium, spin–orbit coupling could lower the edge by anything from almost nothing to about 1.2 eV, and no value from this spectrum is corrected for that. If p, d or f levels of uranium form a band edge, spin–orbit coupling mixes them, which can brighten a weak or forbidden transition, though not one that parity forbids, and can shrink the spread between polarisations. r²SCAN+rVV10 misplaces the f levels of uranium, so the transitions from or to them are unreliable.", "The order of its spins splits polarisations that the given structure makes alike, so the spread of the onsets is unsure, and the birefringence may owe something to that order.", "A weaker band lies below the main absorption, and the onset at 1 per μm may be either's.", "The remaining notes are on the crystal's structure and ground state.", "A distortion to a lower symmetry strains the crystal by up to 0.2%, which is averaged out in the structure that is given.", "The ground state's band edges weren't searched for again with spin–orbit coupling, so its gap with that may be too wide."]}, "run_times": {"this_property": ["HSE06 single point with band energies, with its SCF unconverged, 2 runs (30 atoms, 4 k-points, bands at 4 k-points, spin-polarised): 5.4 to 8.3 min each on 32 vCPUs (Intel Xeon).", "PBEsol+U single point, 2 runs (30 atoms, 4 k-points, spin-polarised): 57 s to 16 min each on 4 vCPUs (Intel Xeon).", "PBEsol+U search for the lowest filling of the orbitals (30 atoms, 4 k-points, spin-polarised, light settings): 11 min on 4 vCPUs (Intel Xeon).", "HSE06 single point with band energies (30 atoms, 4 k-points, bands at 4 k-points, spin-polarised): 64 min on 32 vCPUs (Intel Xeon).", "r²SCAN+rVV10 single point with independent-particle optics, with its SCF unconverged, 2 runs (30 atoms, 48 k-points, spin-polarised): 14 min (213 empty bands) and 14 min (1 k-point for the optics, 102 empty bands) on 16 vCPUs (Intel Xeon).", "r²SCAN+rVV10 single point with independent-particle optics, 2 runs (30 atoms, 48 k-points, spin-polarised): 18 min (1 k-point for the optics, 102 empty bands) and 96 min (213 empty bands, k·p interpolation between the k-points) on 32 vCPUs (Intel Xeon).", "Together these used 112 vCPU-hours."]}}